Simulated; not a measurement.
{"formula": "La2MnGe3", "space_group": "Fmmm", "property": "magnetic ground state among collinear orders", "method": {"name": "r²SCAN", "program": "dft", "known_error": "On metals of V to Ni other than oxides and halides in our tests, it told rightly whether a magnet has a net moment or is an antiferromagnet in 82 of 96, made strong magnets' net moments 14% too large on average, and gave moments to 13 of 22 that have no magnetic order. Its competing phases and elements may have used any of our builds. Put on one zero, their energies agreed within 0.13 meV per atom in nine of ten, but about one magnetic run in fifty ended in another state."}, "notes": ["The moments are spins alone, and a site's is that within a sphere whose radius is about 0.4 of its atom's shortest bond.", "A label such as Ge1 counts that element's sites, in the structure's order.", "Plain r²SCAN's moments in the antiferromagnetic metals that we tested were about right where the measured ones are large, but 1 to 2 μB too high where those are about 2 μB or less. Plain r²SCAN also gives moments, small or large, to many metals that have no magnetic order."], "caution": "Some of these results are doubtful; see the notes after them.", "values": {"magnetic_order": "antiferromagnetic", "kind_of_order_is_decided_in_this_method": true, "net_moment_μB_per_formula_unit": 0.0, "site_moments_μB": {"Mn": [3.51, -3.51], "Ge1": [0.05, -0.05], "Ge2": [0.03, -0.03]}, "list_of_orders": [{"order": "the ground state's order (spins opposed in all of the Mn–Mn pairs at 4.98 Å, all at 5.04 Å and none at 6.12 Å)", "energy_meV_per_magnetic_atom": -94}, {"order": "spins opposed in all of the Mn–Mn pairs at 4.98 Å, none at 5.04 Å and none at 6.12 Å", "energy_meV_per_magnetic_atom": -57}, {"order": "spins opposed in half of the Mn–Mn pairs at 4.98 Å, all at 5.04 Å and all at 6.12 Å", "energy_meV_per_magnetic_atom": -57}, {"order": "spins opposed in half of the Mn–Mn pairs at 4.98 Å, all at 5.04 Å and half at 6.12 Å", "energy_meV_per_magnetic_atom": -39}, {"order": "parallel spins", "energy_meV_per_magnetic_atom": 0}]}, "structure": {"cell": {"a": 8.806, "b": 8.612, "c": 14.861}, "sites": [["La", "8f", 0.25, 0.25, 0.25], ["La", "8g", 0.2431, 0, 0], ["Mn", "8i", 0, 0, 0.3333], ["Ge", "8i", 0, 0, 0.1688], ["Ge", "16m", 0, 0.242, 0.4156]], "relaxed_in": "r²SCAN", "starting_structure": "a calculated one from the Alexandria database"}, "ground_state": {"method": "r²SCAN", "program": "dft", "energy_above_hull_meV_per_atom": 58}, "notes_on_the_results": {"notes": ["By their coarse meshes of k-points, the list's energies can be several meV off.", "Spins are opposed in all of the Mn–Mn pairs at 4.96 Å and in all at 5.05 Å. The spins form alternating (001) layers, 2.5 to 5.0 Å apart.", "This is the lowest state found from ten collinear starts. The list's distances and energies, per Mn, are from rougher runs with fewer k-points, on the structure relaxed from parallel spins. With the two compared states relaxed and with the full k-points, this state lies 105 meV per Mn below parallel spins. The list leaves out further states, from −27 up."]}}